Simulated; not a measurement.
{"material": "amorphous Zr₀.₆Nb₀.₄O₂.₂ on GaN", "family": "amorphous insulators on GaN and silicon carbide", "design": {"channel": "GaN", "host": "Zr", "guest": "Nb", "share": 0.4, "nitrogen": 0}, "what": "one periodic stack of amorphous Zr₀.₆Nb₀.₄O₂.₂ and GaN(0001), with two interfaces", "formula": "Ga120Nb14Zr21H18N120O86", "method": "Quenched from the melt with the learned potential PET-MAD, and partly relaxed in r²SCAN with the channel's inner planes held. The barriers use this stack's line-up, HSE06 edges for the channel, and dielectric-dependent PBE0 edges for the vibrating glass. The channel is two mirrored halves, whose backs are capped with hydrogen and face each other across a gap.", "check_against_measurements": {"summary": "Barriers for holes were compared with 18 photoemission values from three groups, mostly of simple oxides on GaN. A change of insulator within one group's values was 0.63 eV off, against 1.03 eV for predicting no change, but among the metal oxides alone it was hardly better than predicting no change. Barriers for electrons failed the same check (1.6 eV off, no better than no change), and oxynitrides, the interface's own dipole and the other properties are unchecked.", "properties": {"barrier for holes": {"bar": "missed, with an error in a change of 0.63 eV, where 0.5 was allowed and predicting no change gives 1.03", "least_change_taken_as_resolved": "0.65 eV"}}, "failed": {"barrier for electrons": "an error in a change of 1.63 eV, against a bar of 0.50 and 1.60 for predicting no change"}}, "known_limit": "Against 12 measured cases on GaN and SiC, ten of this method's conduction edges were within about 0.8 eV, as often high as low. MgO's was about 3 eV too low, and that of an oxide of Al and Ti 1.5 eV too high. So a change in the barrier for electrons between insulators was no better than predicting none.", "caveats": ["By our own rule, a cell is partly crystallised if its cations' strongest Bragg peak is over half a perfect crystal's. Glassy ones have 0.15 to 0.4 of it, and some lie between.", "The hybrid's gaps of these glasses can miss those of real films by about 2 eV either way. Silica's is 9.9 eV against a measured 8.9 (Afanas'ev and Stesmans, 2000), and MgO's barriers on GaN are 2.3 eV for holes and 0.1 for electrons, against a measured 1.2 and 2.8 (Supardan and colleagues, 2019)."], "against_photoemission": "This very pair wasn't compared. In the check's ZrO₂ on GaN, the insulator's conduction edge over the channel's valence edge is 0.32 eV below one group's measured value, and the barrier for holes is 0.75 eV above one group's measured value. This design may miss by another amount.", "quench_ps": 13.8, "partly_crystallised": false, "strongest_bragg_peak_of_the_cations": 0.245, "barriers_ev": {"electrons": 1.191, "holes": 0.907}, "r2scan_gap_at_one_k_point_ev": 2.328, "largest_force_left_ev_angstrom": 0.049, "structure_from_learned_potential": {"lattice_angstrom": [[9.567, 5.524, 0.0], [-9.567, 5.524, 0.0], [0.0, 0.0, 47.62]], "sites_fractional": [["Ga", 0.0063, 0.5017, 0.5908], ["Ga", 0.1728, 0.8454, 0.5887], ["Ga", 0.0026, 0.0025, 0.5886], ["Ga", 0.1759, 0.3375, 0.5867], ["Ga", 0.3376, 0.6702, 0.5823], ["Ga", 0.3366, 0.1729, 0.5907], ["Ga", 0.5085, 0.504, 0.5889], ["Ga", 0.6722, 0.8333, 0.5914], ["Ga", 0.5073, 0.0073, 0.5909], ["Ga", 0.6719, 0.3399, 0.5879], ["Ga", 0.8416, 0.6712, 0.5878], ["Ga", 0.8434, 0.1733, 0.5903], ["N", 0.1708, 0.6731, 0.5761], ["N", 0.3422, 0.0083, 0.5764], ["N", 0.17, 0.1688, 0.5748], ["N", 0.3432, 0.5066, 0.5743], ["N", 0.5063, 0.8383, 0.5769], ["N", 0.5024, 0.3356, 0.5754], ["N", 0.6729, 0.6697, 0.5752], ["N", 0.8339, 0.0029, 0.5768], ["N", 0.6754, 0.1713, 0.576], ["N", 0.8426, 0.5039, 0.5754], ["N", 0.0048, 0.8383, 0.5744], ["N", 0.0072, 0.3379, 0.5757], ["Ga", 0.165, 0.6672, 0.5343], ["Ga", 0.335, 0.0018, 0.5353], ["Ga", 0.1672, 0.1661, 0.5344], ["Ga", 0.3349, 0.4996, 0.5334], ["Ga", 0.5033, 0.8363, 0.5346], ["Ga", 0.4997, 0.3329, 0.5347], ["Ga", 0.6674, 0.6671, 0.5347], ["Ga", 0.8333, 0.0006, 0.5354], ["Ga", 0.6682, 0.1673, 0.5351], ["Ga", 0.8345, 0.5004, 0.5347], ["Ga", 0.0002, 0.834, 0.5342], ["Ga", 1.0, 0.3337, 0.5348], ["N", 0.0, 0.5, 0.5212], ["N", 0.1667, 0.8333, 0.5212], ["N", 0.0, 0.0, 0.5212], ["N", 0.1667, 0.3333, 0.5212], ["N", 0.3333, 0.6667, 0.5212], ["N", 0.3333, 0.1667, 0.5212], ["N", 0.5, 0.5, 0.5212], ["N", 0.6667, 0.8333, 0.5212], ["N", 0.5, 0.0, 0.5212], ["N", 0.6667, 0.3333, 0.5212], ["N", 0.8333, 0.6667, 0.5212], ["N", 0.8333, 0.1667, 0.5212], ["Ga", 0.0, 0.5, 0.4801], ["Ga", 0.1667, 0.8333, 0.4801], ["Ga", 0.0, 0.0, 0.4801], ["Ga", 0.1667, 0.3333, 0.4801], ["Ga", 0.3333, 0.6667, 0.4801], ["Ga", 0.3333, 0.1667, 0.4801], ["Ga", 0.5, 0.5, 0.4801], ["Ga", 0.6667, 0.8333, 0.4801], ["Ga", 0.5, 0.0, 0.4801], ["Ga", 0.6667, 0.3333, 0.4801], ["Ga", 0.8333, 0.6667, 0.4801], ["Ga", 0.8333, 0.1667, 0.4801], ["N", 0.1667, 0.6667, 0.4667], ["N", 0.3333, 1.0, 0.4667], ["N", 0.1667, 0.1667, 0.4667], ["N", 0.3333, 0.5, 0.4667], ["N", 0.5, 0.8333, 0.4667], ["N", 0.5, 0.3333, 0.4667], ["N", 0.6667, 0.6667, 0.4667], ["N", 0.8333, 1.0, 0.4667], ["N", 0.6667, 0.1667, 0.4667], ["N", 0.8333, 0.5, 0.4667], ["N", 0.0, 0.8333, 0.4667], ["N", 1.0, 0.3333, 0.4667], ["Ga", 0.1667, 0.6667, 0.4256], ["Ga", 0.3333, 1.0, 0.4256], ["Ga", 0.1667, 0.1667, 0.4256], ["Ga", 0.3333, 0.5, 0.4256], ["Ga", 0.5, 0.8333, 0.4256], ["Ga", 0.5, 0.3333, 0.4256], ["Ga", 0.6667, 0.6667, 0.4256], ["Ga", 0.8333, 1.0, 0.4256], ["Ga", 0.6667, 0.1667, 0.4256], ["Ga", 0.8333, 0.5, 0.4256], ["Ga", 0.0, 0.8333, 0.4256], ["Ga", 1.0, 0.3333, 0.4256], ["N", 0.0, 0.5, 0.4121], ["N", 0.1667, 0.8333, 0.4121], ["N", 0.0, 0.0, 0.4121], ["N", 0.1667, 0.3333, 0.4121], ["N", 0.3333, 0.6667, 0.4121], ["N", 0.3333, 0.1667, 0.4121], ["N", 0.5, 0.5, 0.4121], ["N", 0.6667, 0.8333, 0.4121], ["N", 0.5, 0.0, 0.4121], ["N", 0.6667, 0.3333, 0.4121], ["N", 0.8333, 0.6667, 0.4121], ["N", 0.8333, 0.1667, 0.4121], ["Ga", 0.0, 0.5, 0.371], ["Ga", 0.1667, 0.8333, 0.371], ["Ga", 0.0, 0.0, 0.371], ["Ga", 0.1667, 0.3333, 0.371], ["Ga", 0.3333, 0.6667, 0.371], ["Ga", 0.3333, 0.1667, 0.371], ["Ga", 0.5, 0.5, 0.371], ["Ga", 0.6667, 0.8333, 0.371], ["Ga", 0.5, 0.0, 0.371], ["Ga", 0.6667, 0.3333, 0.371], ["Ga", 0.8333, 0.6667, 0.371], ["Ga", 0.8333, 0.1667, 0.371], ["N", 0.1667, 0.6667, 0.3576], ["N", 0.3333, 1.0, 0.3576], ["N", 0.1667, 0.1667, 0.3576], ["N", 0.3333, 0.5, 0.3576], ["N", 0.5, 0.8333, 0.3576], ["N", 0.5, 0.3333, 0.3576], ["N", 0.6667, 0.6667, 0.3576], ["N", 0.8333, 1.0, 0.3576], ["N", 0.6667, 0.1667, 0.3576], ["N", 0.8333, 0.5, 0.3576], ["N", 0.0, 0.8333, 0.3576], ["N", 1.0, 0.3333, 0.3576], ["H", 0.3333, 1.0, 0.3362], ["H", 0.1667, 0.1667, 0.3362], ["H", 0.3333, 0.5, 0.3362], ["H", 0.5, 0.8333, 0.3362], ["H", 0.6667, 0.6667, 0.3362], ["H", 0.6667, 0.1667, 0.3362], ["H", 0.8333, 0.5, 0.3362], ["H", 0.0, 0.8333, 0.3362], ["H", 1.0, 0.3333, 0.3362], ["Ga", 0.001, 0.5001, 0.0011], ["Ga", 0.1645, 0.8324, 0.0006], ["Ga", 0.9984, 0.9946, 0.9982], ["Ga", 0.1692, 0.3339, 0.9998], ["Ga", 0.3336, 0.6697, 0.9993], ["Ga", 0.3324, 0.1652, 0.0021], ["Ga", 0.5005, 0.5005, 0.0012], ["Ga", 0.6648, 0.8324, 0.9988], ["Ga", 0.4993, 0.9999, 0.0007], ["Ga", 0.6614, 0.3281, 0.0004], ["Ga", 0.8333, 0.664, 0.0007], ["Ga", 0.8335, 0.1668, 0.0005], ["N", 0.1673, 0.6684, 0.0138], ["N", 0.332, 0.9981, 0.0141], ["N", 0.1627, 0.1646, 0.0128], ["N", 0.3326, 0.5022, 0.0134], ["N", 0.4989, 0.8332, 0.0135], ["N", 0.4984, 0.3322, 0.0147], ["N", 0.6682, 0.6676, 0.0132], ["N", 0.8337, 0.9989, 0.0121], ["N", 0.6662, 0.1639, 0.0143], ["N", 0.8309, 0.4951, 0.0131], ["N", 0.999, 0.8315, 0.0142], ["N", 0.0017, 0.3318, 0.0134], ["Ga", 0.1675, 0.6674, 0.0545], ["Ga", 0.3333, 0.9994, 0.0548], ["Ga", 0.1654, 0.1661, 0.0542], ["Ga", 0.3331, 0.5006, 0.0544], ["Ga", 0.4999, 0.8332, 0.0543], ["Ga", 0.5002, 0.3333, 0.055], ["Ga", 0.6672, 0.6673, 0.0543], ["Ga", 0.8335, 0.9996, 0.0537], ["Ga", 0.6666, 0.1662, 0.0547], ["Ga", 0.8329, 0.4992, 0.0544], ["Ga", 0.0002, 0.8335, 0.0546], ["Ga", 0.0004, 0.3329, 0.0544], ["N", 0.0, 0.5, 0.068], ["N", 0.1667, 0.8333, 0.068], ["N", 0.0, 0.0, 0.068], ["N", 0.1667, 0.3333, 0.068], ["N", 0.3333, 0.6667, 0.068], ["N", 0.3333, 0.1667, 0.068], ["N", 0.5, 0.5, 0.068], ["N", 0.6667, 0.8333, 0.068], ["N", 0.5, 0.0, 0.068], ["N", 0.6667, 0.3333, 0.068], ["N", 0.8333, 0.6667, 0.068], ["N", 0.8333, 0.1667, 0.068], ["Ga", 0.0, 0.5, 0.1091], ["Ga", 0.1667, 0.8333, 0.1091], ["Ga", 0.0, 0.0, 0.1091], ["Ga", 0.1667, 0.3333, 0.1091], ["Ga", 0.3333, 0.6667, 0.1091], ["Ga", 0.3333, 0.1667, 0.1091], ["Ga", 0.5, 0.5, 0.1091], ["Ga", 0.6667, 0.8333, 0.1091], ["Ga", 0.5, 0.0, 0.1091], ["Ga", 0.6667, 0.3333, 0.1091], ["Ga", 0.8333, 0.6667, 0.1091], ["Ga", 0.8333, 0.1667, 0.1091], ["N", 0.1667, 0.6667, 0.1225], ["N", 0.3333, 1.0, 0.1225], ["N", 0.1667, 0.1667, 0.1225], ["N", 0.3333, 0.5, 0.1225], ["N", 0.5, 0.8333, 0.1225], ["N", 0.5, 0.3333, 0.1225], ["N", 0.6667, 0.6667, 0.1225], ["N", 0.8333, 1.0, 0.1225], ["N", 0.6667, 0.1667, 0.1225], ["N", 0.8333, 0.5, 0.1225], ["N", 0.0, 0.8333, 0.1225], ["N", 1.0, 0.3333, 0.1225], ["Ga", 0.1667, 0.6667, 0.1636], ["Ga", 0.3333, 1.0, 0.1636], ["Ga", 0.1667, 0.1667, 0.1636], ["Ga", 0.3333, 0.5, 0.1636], ["Ga", 0.5, 0.8333, 0.1636], ["Ga", 0.5, 0.3333, 0.1636], ["Ga", 0.6667, 0.6667, 0.1636], ["Ga", 0.8333, 1.0, 0.1636], ["Ga", 0.6667, 0.1667, 0.1636], ["Ga", 0.8333, 0.5, 0.1636], ["Ga", 0.0, 0.8333, 0.1636], ["Ga", 1.0, 0.3333, 0.1636], ["N", 0.0, 0.5, 0.1771], ["N", 0.1667, 0.8333, 0.1771], ["N", 0.0, 0.0, 0.1771], ["N", 0.1667, 0.3333, 0.1771], ["N", 0.3333, 0.6667, 0.1771], ["N", 0.3333, 0.1667, 0.1771], ["N", 0.5, 0.5, 0.1771], ["N", 0.6667, 0.8333, 0.1771], ["N", 0.5, 0.0, 0.1771], ["N", 0.6667, 0.3333, 0.1771], ["N", 0.8333, 0.6667, 0.1771], ["N", 0.8333, 0.1667, 0.1771], ["Ga", 0.0, 0.5, 0.2182], ["Ga", 0.1667, 0.8333, 0.2182], ["Ga", 0.0, 0.0, 0.2182], ["Ga", 0.1667, 0.3333, 0.2182], ["Ga", 0.3333, 0.6667, 0.2182], ["Ga", 0.3333, 0.1667, 0.2182], ["Ga", 0.5, 0.5, 0.2182], ["Ga", 0.6667, 0.8333, 0.2182], ["Ga", 0.5, 0.0, 0.2182], ["Ga", 0.6667, 0.3333, 0.2182], ["Ga", 0.8333, 0.6667, 0.2182], ["Ga", 0.8333, 0.1667, 0.2182], ["N", 0.1667, 0.6667, 0.2316], ["N", 0.3333, 1.0, 0.2316], ["N", 0.1667, 0.1667, 0.2316], ["N", 0.3333, 0.5, 0.2316], ["N", 0.5, 0.8333, 0.2316], ["N", 0.5, 0.3333, 0.2316], ["N", 0.6667, 0.6667, 0.2316], ["N", 0.8333, 1.0, 0.2316], ["N", 0.6667, 0.1667, 0.2316], ["N", 0.8333, 0.5, 0.2316], ["N", 0.0, 0.8333, 0.2316], ["N", 1.0, 0.3333, 0.2316], ["H", 0.3333, 1.0, 0.253], ["H", 0.1667, 0.1667, 0.253], ["H", 0.3333, 0.5, 0.253], ["H", 0.5, 0.8333, 0.253], ["H", 0.6667, 0.6667, 0.253], ["H", 0.6667, 0.1667, 0.253], ["H", 0.8333, 0.5, 0.253], ["H", 0.0, 0.8333, 0.253], ["H", 1.0, 0.3333, 0.253], ["O", 0.8703, 0.2113, 0.6308], ["O", 0.5389, 0.0268, 0.6286], ["O", 0.8542, 0.5493, 0.6739], ["Zr", 0.1426, 0.0346, 0.6531], ["O", 0.7506, 0.5309, 0.8797], ["O", 0.989, 0.954, 0.9604], ["O", 0.5437, 0.5461, 0.6809], ["Zr", 0.381, 0.3279, 0.9389], ["O", 0.2765, 0.5168, 0.7881], ["Zr", 0.0669, 0.3386, 0.6531], ["O", 0.7785, 0.1357, 0.7711], ["O", 0.6343, 0.8239, 0.9613], ["Nb", 0.687, 0.1824, 0.9395], ["Nb", 0.8864, 0.4745, 0.7059], ["O", 0.3515, 0.8567, 0.9106], ["O", 0.2955, 0.996, 0.8623], ["O", 0.7498, 0.3262, 0.9107], ["Nb", 0.9774, 0.8061, 0.9382], ["O", 0.9386, 0.3913, 0.7471], ["Zr", 0.4135, 0.7029, 0.7603], ["O", 0.3128, 0.1843, 0.6288], ["O", 0.9066, 0.9657, 0.7378], ["O", 0.4384, 0.7221, 0.7114], ["Nb", 0.3565, 0.8711, 0.8708], ["O", 0.4982, 0.7222, 0.8026], ["Zr", 0.3546, 0.4579, 0.8813], ["O", 0.1667, 0.849, 0.9612], ["O", 0.4441, 0.1897, 0.9148], ["O", 0.854, 0.6699, 0.6263], ["O", 0.981, 0.4865, 0.8555], ["O", 0.6279, 0.8495, 0.7477], ["Zr", 0.9265, 0.5049, 0.8942], ["O", 0.6694, 0.7976, 0.6288], ["Nb", 0.6587, 0.1023, 0.8357], ["O", 0.3699, 0.8514, 0.7639], ["O", 0.0201, 0.6852, 0.9127], ["O", 0.528, 0.5743, 0.8539], ["O", 0.2132, 0.5699, 0.74], ["O", 0.0378, 0.5142, 0.6293], ["O", 0.4974, 0.5697, 0.7477], ["O", 0.2713, 0.4797, 0.6719], ["O", 0.1974, 0.3531, 0.9593], ["O", 0.5135, 0.4615, 0.9056], ["O", 0.6309, 0.2869, 0.963], ["O", 0.1144, 0.6617, 0.7994], ["O", 0.821, 0.526, 0.781], ["Zr", 0.1249, 0.5292, 0.8283], ["Nb", 0.2263, 0.1133, 0.88], ["O", 0.0324, 0.8438, 0.674], ["O", 0.253, 0.7052, 0.853], ["O", 0.8245, 0.1869, 0.9616], ["Zr", 0.9155, 0.9649, 0.8269], ["O", 0.4187, 0.2416, 0.6787], ["Nb", 0.7988, 0.3162, 0.7801], ["O", 0.4907, 0.4777, 0.9636], ["O", 0.0342, 0.8382, 0.7597], ["O", 0.5333, 0.9301, 0.8587], ["O", 0.7613, 0.854, 0.7968], ["O", 0.8644, 0.666, 0.9626], ["O", 0.1346, 0.0095, 0.717], ["O", 0.4636, 0.3246, 0.7353], ["Nb", 0.1123, 0.4072, 0.7629], ["Zr", 0.3243, 0.9972, 0.9383], ["O", 0.211, 0.3754, 0.624], ["O", 0.755, 0.6647, 0.7367], ["Zr", 0.5113, 0.8092, 0.9317], ["O", 0.329, 0.568, 0.9121], ["O", 0.4711, 0.08, 0.7262], ["O", 0.1613, 0.8635, 0.6267], ["O", 0.0102, 0.375, 0.7976], ["Nb", 0.9822, 0.7086, 0.7885], ["O", 0.1392, 0.2695, 0.7491], ["Zr", 0.6188, 0.4807, 0.7584], ["O", 0.5338, 0.0365, 0.8064], ["Zr", 0.2448, 0.6073, 0.697], ["O", 0.1994, 0.7183, 0.6734], ["O", 0.4899, 0.0039, 0.9611], ["O", 0.9979, 0.6482, 0.7203], ["O", 0.5187, 0.5008, 0.6277], ["O", 0.9687, 0.8055, 0.8175], ["O", 0.7911, 0.8101, 0.8559], ["Nb", 0.4423, 0.5523, 0.8171], ["O", 0.3304, 0.6729, 0.9597], ["O", 0.6135, 0.2016, 0.862], ["O", 0.2869, 0.0828, 0.7763], ["O", 0.1387, 0.2094, 0.6674], ["O", 0.5227, 0.4685, 0.7977], ["Zr", 0.956, 0.8208, 0.715], ["O", 0.6754, 0.34, 0.626], ["Zr", 0.1285, 0.0753, 0.7554], ["Zr", 0.6855, 0.1967, 0.6461], ["O", 0.6288, 0.0192, 0.9187], ["O", 0.0457, 0.5064, 0.9639], ["O", 0.7692, 0.2891, 0.818], ["O", 0.7796, 0.7895, 0.6876], ["O", 0.3203, 0.154, 0.9631], ["O", 0.2651, 0.4621, 0.8423], ["Zr", 0.5791, 0.33, 0.8846], ["O", 0.0511, 0.4324, 0.9105], ["O", 0.7132, 0.4107, 0.7252], ["O", 0.8091, 0.0688, 0.836], ["O", 0.8418, 0.7847, 0.9113], ["O", 0.1641, 0.9869, 0.9121], ["Zr", 0.6074, 0.6908, 0.7139], ["O", 0.0182, 0.4226, 0.6887], ["O", 0.6902, 0.2481, 0.6863], ["O", 0.0028, 0.0053, 0.6266], ["O", 0.3897, 0.2792, 0.8639], ["O", 0.2357, 0.2733, 0.9039], ["O", 0.9987, 0.0649, 0.7893], ["Nb", 0.174, 0.4949, 0.9407], ["Zr", 0.0389, 0.688, 0.6498], ["Zr", 0.4413, 0.052, 0.7696], ["O", 0.6158, 0.2676, 0.7713], ["Nb", 0.7033, 0.6895, 0.8837], ["O", 0.0813, 0.0701, 0.8567], ["Zr", 0.3704, 0.3739, 0.6562], ["Nb", 0.795, 0.9698, 0.7669], ["O", 0.5864, 0.7479, 0.8996], ["Zr", 0.7022, 0.6704, 0.6509], ["Nb", 0.5308, 0.2471, 0.7089]]}, "structure_after_r2scan": {"lattice_angstrom": [[9.567, 5.524, 0.0], [-9.567, 5.524, 0.0], [0.0, 0.0, 47.62]], "sites_fractional": [["Ga", 0.0024, 0.499, 0.5908], ["Ga", 0.169, 0.8423, 0.5891], ["Ga", 0.9997, 0.0005, 0.5886], ["Ga", 0.1723, 0.3353, 0.587], ["Ga", 0.335, 0.6681, 0.5829], ["Ga", 0.3326, 0.17, 0.5909], ["Ga", 0.5049, 0.501, 0.589], ["Ga", 0.6687, 0.8302, 0.5916], ["Ga", 0.5034, 0.0041, 0.5907], ["Ga", 0.6686, 0.337, 0.5882], ["Ga", 0.8377, 0.6688, 0.5877], ["Ga", 0.8391, 0.1703, 0.5903], ["N", 0.1681, 0.6708, 0.5764], ["N", 0.3382, 0.0055, 0.5766], ["N", 0.167, 0.1669, 0.5748], ["N", 0.34, 0.5042, 0.5746], ["N", 0.5037, 0.836, 0.5768], ["N", 0.4993, 0.3329, 0.5756], ["N", 0.6692, 0.667, 0.5752], ["N", 0.8307, 0.0003, 0.5769], ["N", 0.672, 0.1688, 0.576], ["N", 0.8388, 0.5013, 0.5755], ["N", 0.0018, 0.8362, 0.5745], ["N", 0.0036, 0.3353, 0.5758], ["Ga", 0.1648, 0.6671, 0.5345], ["Ga", 0.3344, 0.0016, 0.5354], ["Ga", 0.1669, 0.1659, 0.5345], ["Ga", 0.3347, 0.4994, 0.5336], ["Ga", 0.5028, 0.8359, 0.5348], ["Ga", 0.4994, 0.3326, 0.5349], ["Ga", 0.667, 0.6668, 0.5348], ["Ga", 0.8328, 0.0002, 0.5355], ["Ga", 0.6678, 0.167, 0.5352], ["Ga", 0.834, 0.5001, 0.5348], ["Ga", 0.9999, 0.8338, 0.5343], ["Ga", 0.9996, 0.3333, 0.5349], ["N", 0.0, 0.5, 0.5212], ["N", 0.1667, 0.8333, 0.5212], ["N", 0.0, 0.0, 0.5212], ["N", 0.1667, 0.3333, 0.5212], ["N", 0.3333, 0.6667, 0.5212], ["N", 0.3333, 0.1667, 0.5212], ["N", 0.5, 0.5, 0.5212], ["N", 0.6667, 0.8333, 0.5212], ["N", 0.5, 0.0, 0.5212], ["N", 0.6667, 0.3333, 0.5212], ["N", 0.8333, 0.6667, 0.5212], ["N", 0.8333, 0.1667, 0.5212], ["Ga", 0.0, 0.5, 0.4801], ["Ga", 0.1667, 0.8333, 0.4801], ["Ga", 0.0, 0.0, 0.4801], ["Ga", 0.1667, 0.3333, 0.4801], ["Ga", 0.3333, 0.6667, 0.4801], ["Ga", 0.3333, 0.1667, 0.4801], ["Ga", 0.5, 0.5, 0.4801], ["Ga", 0.6667, 0.8333, 0.4801], ["Ga", 0.5, 0.0, 0.4801], ["Ga", 0.6667, 0.3333, 0.4801], ["Ga", 0.8333, 0.6667, 0.4801], ["Ga", 0.8333, 0.1667, 0.4801], ["N", 0.1667, 0.6667, 0.4667], ["N", 0.3333, 1.0, 0.4667], ["N", 0.1667, 0.1667, 0.4667], ["N", 0.3333, 0.5, 0.4667], ["N", 0.5, 0.8333, 0.4667], ["N", 0.5, 0.3333, 0.4667], ["N", 0.6667, 0.6667, 0.4667], ["N", 0.8333, 1.0, 0.4667], ["N", 0.6667, 0.1667, 0.4667], ["N", 0.8333, 0.5, 0.4667], ["N", 0.0, 0.8333, 0.4667], ["N", 1.0, 0.3333, 0.4667], ["Ga", 0.1667, 0.6667, 0.4256], ["Ga", 0.3333, 1.0, 0.4256], ["Ga", 0.1667, 0.1667, 0.4256], ["Ga", 0.3333, 0.5, 0.4256], ["Ga", 0.5, 0.8333, 0.4256], ["Ga", 0.5, 0.3333, 0.4256], ["Ga", 0.6667, 0.6667, 0.4256], ["Ga", 0.8333, 1.0, 0.4256], ["Ga", 0.6667, 0.1667, 0.4256], ["Ga", 0.8333, 0.5, 0.4256], ["Ga", 0.0, 0.8333, 0.4256], ["Ga", 1.0, 0.3333, 0.4256], ["N", 0.0, 0.5, 0.4121], ["N", 0.1667, 0.8333, 0.4121], ["N", 0.0, 0.0, 0.4121], ["N", 0.1667, 0.3333, 0.4121], ["N", 0.3333, 0.6667, 0.4121], ["N", 0.3333, 0.1667, 0.4121], ["N", 0.5, 0.5, 0.4121], ["N", 0.6667, 0.8333, 0.4121], ["N", 0.5, 0.0, 0.4121], ["N", 0.6667, 0.3333, 0.4121], ["N", 0.8333, 0.6667, 0.4121], ["N", 0.8333, 0.1667, 0.4121], ["Ga", 0.0, 0.5, 0.371], ["Ga", 0.1667, 0.8333, 0.371], ["Ga", 0.0, 0.0, 0.371], ["Ga", 0.1667, 0.3333, 0.371], ["Ga", 0.3333, 0.6667, 0.371], ["Ga", 0.3333, 0.1667, 0.371], ["Ga", 0.5, 0.5, 0.371], ["Ga", 0.6667, 0.8333, 0.371], ["Ga", 0.5, 0.0, 0.371], ["Ga", 0.6667, 0.3333, 0.371], ["Ga", 0.8333, 0.6667, 0.371], ["Ga", 0.8333, 0.1667, 0.371], ["N", 0.1667, 0.6667, 0.3576], ["N", 0.3333, 1.0, 0.3576], ["N", 0.1667, 0.1667, 0.3576], ["N", 0.3333, 0.5, 0.3576], ["N", 0.5, 0.8333, 0.3576], ["N", 0.5, 0.3333, 0.3576], ["N", 0.6667, 0.6667, 0.3576], ["N", 0.8333, 1.0, 0.3576], ["N", 0.6667, 0.1667, 0.3576], ["N", 0.8333, 0.5, 0.3576], ["N", 0.0, 0.8333, 0.3576], ["N", 1.0, 0.3333, 0.3576], ["H", 0.3333, 1.0, 0.3362], ["H", 0.1667, 0.1667, 0.3362], ["H", 0.3333, 0.5, 0.3362], ["H", 0.5, 0.8333, 0.3362], ["H", 0.6667, 0.6667, 0.3362], ["H", 0.6667, 0.1667, 0.3362], ["H", 0.8333, 0.5, 0.3362], ["H", 0.0, 0.8333, 0.3362], ["H", 1.0, 0.3333, 0.3362], ["Ga", 0.9994, 0.5, 0.0016], ["Ga", 0.1616, 0.8311, 0.0005], ["Ga", 0.9957, 0.9932, 0.9981], ["Ga", 0.1664, 0.3331, 0.9997], ["Ga", 0.3308, 0.6675, 0.9986], ["Ga", 0.3304, 0.1646, 0.002], ["Ga", 0.4981, 0.4986, 0.0005], ["Ga", 0.6633, 0.832, 0.9993], ["Ga", 0.497, 0.9986, 0.0006], ["Ga", 0.6594, 0.3268, 0.0007], ["Ga", 0.8318, 0.6631, 0.0008], ["Ga", 0.8316, 0.1664, 0.0005], ["N", 0.1666, 0.6683, 0.0138], ["N", 0.3302, 0.9975, 0.0139], ["N", 0.1605, 0.1637, 0.0127], ["N", 0.3308, 0.5011, 0.0131], ["N", 0.496, 0.8315, 0.0134], ["N", 0.4964, 0.3314, 0.0146], ["N", 0.6658, 0.6659, 0.013], ["N", 0.8322, 0.9988, 0.0123], ["N", 0.6642, 0.1623, 0.0143], ["N", 0.829, 0.4941, 0.0133], ["N", 0.997, 0.8308, 0.0143], ["N", 0.9998, 0.3312, 0.0135], ["Ga", 0.1677, 0.6677, 0.0545], ["Ga", 0.3331, 0.9994, 0.0547], ["Ga", 0.165, 0.1661, 0.0541], ["Ga", 0.3329, 0.5006, 0.0541], ["Ga", 0.4992, 0.8328, 0.0542], ["Ga", 0.4998, 0.3333, 0.055], ["Ga", 0.6667, 0.6669, 0.0542], ["Ga", 0.8335, 0.9997, 0.0538], ["Ga", 0.6663, 0.1659, 0.0548], ["Ga", 0.8326, 0.4992, 0.0545], ["Ga", 0.9999, 0.8335, 0.0546], ["Ga", 0.0002, 0.3327, 0.0545], ["N", 0.0, 0.5, 0.068], ["N", 0.1667, 0.8333, 0.068], ["N", 0.0, 0.0, 0.068], ["N", 0.1667, 0.3333, 0.068], ["N", 0.3333, 0.6667, 0.068], ["N", 0.3333, 0.1667, 0.068], ["N", 0.5, 0.5, 0.068], ["N", 0.6667, 0.8333, 0.068], ["N", 0.5, 0.0, 0.068], ["N", 0.6667, 0.3333, 0.068], ["N", 0.8333, 0.6667, 0.068], ["N", 0.8333, 0.1667, 0.068], ["Ga", 0.0, 0.5, 0.1091], ["Ga", 0.1667, 0.8333, 0.1091], ["Ga", 0.0, 0.0, 0.1091], ["Ga", 0.1667, 0.3333, 0.1091], ["Ga", 0.3333, 0.6667, 0.1091], ["Ga", 0.3333, 0.1667, 0.1091], ["Ga", 0.5, 0.5, 0.1091], ["Ga", 0.6667, 0.8333, 0.1091], ["Ga", 0.5, 0.0, 0.1091], ["Ga", 0.6667, 0.3333, 0.1091], ["Ga", 0.8333, 0.6667, 0.1091], ["Ga", 0.8333, 0.1667, 0.1091], ["N", 0.1667, 0.6667, 0.1225], ["N", 0.3333, 1.0, 0.1225], ["N", 0.1667, 0.1667, 0.1225], ["N", 0.3333, 0.5, 0.1225], ["N", 0.5, 0.8333, 0.1225], ["N", 0.5, 0.3333, 0.1225], ["N", 0.6667, 0.6667, 0.1225], ["N", 0.8333, 1.0, 0.1225], ["N", 0.6667, 0.1667, 0.1225], ["N", 0.8333, 0.5, 0.1225], ["N", 0.0, 0.8333, 0.1225], ["N", 1.0, 0.3333, 0.1225], ["Ga", 0.1667, 0.6667, 0.1636], ["Ga", 0.3333, 1.0, 0.1636], ["Ga", 0.1667, 0.1667, 0.1636], ["Ga", 0.3333, 0.5, 0.1636], ["Ga", 0.5, 0.8333, 0.1636], ["Ga", 0.5, 0.3333, 0.1636], ["Ga", 0.6667, 0.6667, 0.1636], ["Ga", 0.8333, 1.0, 0.1636], ["Ga", 0.6667, 0.1667, 0.1636], ["Ga", 0.8333, 0.5, 0.1636], ["Ga", 0.0, 0.8333, 0.1636], ["Ga", 1.0, 0.3333, 0.1636], ["N", 0.0, 0.5, 0.1771], ["N", 0.1667, 0.8333, 0.1771], ["N", 0.0, 0.0, 0.1771], ["N", 0.1667, 0.3333, 0.1771], ["N", 0.3333, 0.6667, 0.1771], ["N", 0.3333, 0.1667, 0.1771], ["N", 0.5, 0.5, 0.1771], ["N", 0.6667, 0.8333, 0.1771], ["N", 0.5, 0.0, 0.1771], ["N", 0.6667, 0.3333, 0.1771], ["N", 0.8333, 0.6667, 0.1771], ["N", 0.8333, 0.1667, 0.1771], ["Ga", 0.0, 0.5, 0.2182], ["Ga", 0.1667, 0.8333, 0.2182], ["Ga", 0.0, 0.0, 0.2182], ["Ga", 0.1667, 0.3333, 0.2182], ["Ga", 0.3333, 0.6667, 0.2182], ["Ga", 0.3333, 0.1667, 0.2182], ["Ga", 0.5, 0.5, 0.2182], ["Ga", 0.6667, 0.8333, 0.2182], ["Ga", 0.5, 0.0, 0.2182], ["Ga", 0.6667, 0.3333, 0.2182], ["Ga", 0.8333, 0.6667, 0.2182], ["Ga", 0.8333, 0.1667, 0.2182], ["N", 0.1667, 0.6667, 0.2316], ["N", 0.3333, 1.0, 0.2316], ["N", 0.1667, 0.1667, 0.2316], ["N", 0.3333, 0.5, 0.2316], ["N", 0.5, 0.8333, 0.2316], ["N", 0.5, 0.3333, 0.2316], ["N", 0.6667, 0.6667, 0.2316], ["N", 0.8333, 1.0, 0.2316], ["N", 0.6667, 0.1667, 0.2316], ["N", 0.8333, 0.5, 0.2316], ["N", 0.0, 0.8333, 0.2316], ["N", 1.0, 0.3333, 0.2316], ["H", 0.3333, 1.0, 0.253], ["H", 0.1667, 0.1667, 0.253], ["H", 0.3333, 0.5, 0.253], ["H", 0.5, 0.8333, 0.253], ["H", 0.6667, 0.6667, 0.253], ["H", 0.6667, 0.1667, 0.253], ["H", 0.8333, 0.5, 0.253], ["H", 0.0, 0.8333, 0.253], ["H", 1.0, 0.3333, 0.253], ["O", 0.8602, 0.2037, 0.6308], ["O", 0.529, 0.0194, 0.6286], ["O", 0.8344, 0.5387, 0.6734], ["Zr", 0.1328, 0.0275, 0.6533], ["O", 0.7295, 0.5186, 0.8799], ["O", 0.9804, 0.9496, 0.9604], ["O", 0.5269, 0.5344, 0.6808], ["Zr", 0.3634, 0.3203, 0.9387], ["O", 0.2531, 0.5003, 0.7877], ["Zr", 0.055, 0.3304, 0.6531], ["O", 0.7542, 0.1185, 0.7711], ["O", 0.6345, 0.828, 0.9618], ["Nb", 0.6813, 0.1801, 0.9399], ["Nb", 0.862, 0.4578, 0.7051], ["O", 0.3409, 0.8496, 0.9112], ["O", 0.2756, 0.9778, 0.863], ["O", 0.7317, 0.3199, 0.9107], ["Nb", 0.9651, 0.8015, 0.9376], ["O", 0.9152, 0.3744, 0.7462], ["Zr", 0.3914, 0.6879, 0.7604], ["O", 0.3024, 0.1771, 0.6287], ["O", 0.8836, 0.9501, 0.7378], ["O", 0.4183, 0.7095, 0.7115], ["Nb", 0.336, 0.8522, 0.8712], ["O", 0.4727, 0.7075, 0.8025], ["Zr", 0.3261, 0.4337, 0.8797], ["O", 0.1589, 0.8443, 0.9614], ["O", 0.4283, 0.1813, 0.915], ["O", 0.843, 0.6642, 0.6261], ["O", 0.9595, 0.4723, 0.8555], ["O", 0.6058, 0.8335, 0.748], ["Zr", 0.9089, 0.4977, 0.8944], ["O", 0.6585, 0.7891, 0.6289], ["Nb", 0.6363, 0.0876, 0.8354], ["O", 0.3483, 0.8369, 0.7636], ["O", 0.0087, 0.6792, 0.9125], ["O", 0.5009, 0.5616, 0.854], ["O", 0.1913, 0.5557, 0.7397], ["O", 0.0266, 0.5085, 0.6293], ["O", 0.4739, 0.5542, 0.7471], ["O", 0.2554, 0.4725, 0.672], ["O", 0.1875, 0.3491, 0.959], ["O", 0.4916, 0.4491, 0.9045], ["O", 0.6235, 0.2802, 0.9637], ["O", 0.0915, 0.6478, 0.7996], ["O", 0.7984, 0.5101, 0.7808], ["Zr", 0.1016, 0.5135, 0.8282], ["Nb", 0.2049, 0.0953, 0.8798], ["O", 0.0155, 0.8343, 0.6737], ["O", 0.2331, 0.6854, 0.8533], ["O", 0.8196, 0.1841, 0.9616], ["Zr", 0.8884, 0.9445, 0.8273], ["O", 0.397, 0.2284, 0.6789], ["Nb", 0.7766, 0.3005, 0.7795], ["O", 0.4808, 0.4688, 0.963], ["O", 0.0098, 0.8228, 0.76], ["O", 0.5122, 0.9153, 0.8588], ["O", 0.7363, 0.8343, 0.797], ["O", 0.8585, 0.6621, 0.9627], ["O", 0.1126, 0.9948, 0.7173], ["O", 0.441, 0.3085, 0.7356], ["Nb", 0.0896, 0.3924, 0.7623], ["Zr", 0.3141, 0.9907, 0.9385], ["O", 0.203, 0.3719, 0.6243], ["O", 0.7331, 0.6519, 0.737], ["Zr", 0.5089, 0.816, 0.9332], ["O", 0.2964, 0.5426, 0.9092], ["O", 0.45, 0.0657, 0.726], ["O", 0.1506, 0.8558, 0.627], ["O", 0.9865, 0.3623, 0.7967], ["Nb", 0.9578, 0.6924, 0.7886], ["O", 0.1152, 0.2533, 0.749], ["Zr", 0.5958, 0.4667, 0.7584], ["O", 0.508, 0.0224, 0.8068], ["Zr", 0.2259, 0.5982, 0.6971], ["O", 0.1862, 0.7124, 0.6732], ["O", 0.4841, 0.9986, 0.9608], ["O", 0.9745, 0.6319, 0.7197], ["O", 0.5093, 0.4925, 0.6277], ["O", 0.9418, 0.785, 0.8181], ["O", 0.7628, 0.7933, 0.8568], ["Nb", 0.4187, 0.5376, 0.8168], ["O", 0.3263, 0.6672, 0.9588], ["O", 0.5947, 0.1876, 0.8621], ["O", 0.263, 0.0667, 0.7765], ["O", 0.1273, 0.2027, 0.6672], ["O", 0.5034, 0.4567, 0.7977], ["Zr", 0.9356, 0.807, 0.7149], ["O", 0.6688, 0.3315, 0.6263], ["Zr", 0.1041, 0.0595, 0.7558], ["Zr", 0.6746, 0.1869, 0.6465], ["O", 0.6239, 0.0194, 0.9182], ["O", 0.0399, 0.5068, 0.9644], ["O", 0.7475, 0.2723, 0.8175], ["O", 0.7608, 0.7766, 0.6878], ["O", 0.3118, 0.1495, 0.9632], ["O", 0.2384, 0.44, 0.8411], ["Zr", 0.5609, 0.3165, 0.8846], ["O", 0.0229, 0.419, 0.9123], ["O", 0.6905, 0.3988, 0.725], ["O", 0.7855, 0.0515, 0.8355], ["O", 0.8216, 0.7688, 0.9118], ["O", 0.1483, 0.9734, 0.9128], ["Zr", 0.5877, 0.6789, 0.714], ["O", 0.9988, 0.4111, 0.6879], ["O", 0.6742, 0.2409, 0.6866], ["O", 0.9948, 0.0007, 0.6266], ["O", 0.367, 0.2604, 0.8635], ["O", 0.213, 0.2521, 0.9038], ["O", 0.9724, 0.0464, 0.7895], ["Nb", 0.16, 0.4886, 0.9401], ["Zr", 0.0244, 0.6802, 0.65], ["Zr", 0.4184, 0.0372, 0.7695], ["O", 0.5933, 0.2521, 0.771], ["Nb", 0.6774, 0.6729, 0.8849], ["O", 0.0587, 0.0503, 0.8568], ["Zr", 0.3573, 0.3677, 0.6564], ["Nb", 0.773, 0.9532, 0.7674], ["O", 0.5655, 0.7343, 0.9019], ["Zr", 0.6893, 0.6599, 0.651], ["Nb", 0.5094, 0.2333, 0.709]]}, "definitions": "The barrier for holes is the channel's valence edge less the insulator's, and that for electrons is the insulator's conduction edge less the channel's. By our own rule, the glass's valence edge passes over one filled level for every 20 anions, which in oxides usually puts it 0.2 to 0.7 eV under the highest, and with nitrogen can put it further. Its conduction edge passes over up to as many empty levels that are spread over fewer than ten atoms.", "run_times": ["r²SCAN and HSE06 on the channel's crystal (4 atoms): 11 s on 16 vCPUs (Intel Xeon).", "melt, quench and vibrations of the glass with PET-MAD, 6 runs (96 atoms): 1,374 to 2,342 s each on 4 vCPUs (AMD EPYC).", "r²SCAN relaxation of the glass in the DFT code, 6 runs (96 atoms): 196 to 757 s each on 16 vCPUs (Intel Xeon).", "levels of the glass in the DFT code, once with HSE06 and twice with dielectric-dependent PBE0, 6 runs (96 atoms): 239 to 352 s each on 16 vCPUs (AMD EPYC, Intel Xeon).", "melt and quench of the insulator on the channel with PET-MAD, 10 runs (289 atoms): 1,185 to 1,449 s each on 16 vCPUs (AMD EPYC).", "r²SCAN relaxation of the stack in the DFT code, 10 runs (379 atoms): 401 to 1,022 s each on 16 vCPUs (Intel Xeon)."]}